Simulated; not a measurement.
{"step": "SiH2OC(CH3)(CHC(CH3)(O))* → acac* + SiH2*", "abbreviations": {"acac": "acetylacetonate, C5H7O2"}, "face": "Ir(100)", "about": "Part of a network of reactions for the thermal atomic layer deposition of Ir on itself. The slab was cut from the crystal at rev-vdW-DF2's lattice (a = 3.859 Å), and is 7.7 Å thick, with its lowest 60% of atoms held. In rev-vdW-DF2 its surface energy is 22% above that of the lowest face that was tried, (111). In rev-vdW-DF2's tests of this slab with Cl, CO and an adatom, a finer k-mesh than the energies' moved an energy of adsorption by up to 0.009 eV (0.5%), a wider cell (where the site was the same) by 0.02 eV (0.9%), and more held layers by 0.06 eV (3.3%), where the percentages are of those energies' mean size. This face is as it was cut. A real clean Ir(100) takes on a denser, nearly hexagonal top layer, which many adsorbates undo, and which wasn't calculated.", "method": "Plane-wave PAW DFT in our DFT code. rev-vdW-DF2 made the structures and vibrations, from starts that learned potentials proposed, and r²SCAN+rVV10, optB88-vdW and RPBE are single points on those structures. optB88-vdW is close kin to rev-vdW-DF2, so their agreement shows little, and RPBE has no dispersion, so it binds large fragments too weakly. A star marks what is adsorbed. Each fragment is alone in its cell on a clean face, where a film that grows is crowded and rough. Energies are electronic, with no zero-point energy unless they say so. The slab is Ir80, with its lowest 48 atoms held, in a cell of 1.19 nm² by 25 Å, with a dipole correction. Its k-mesh is 2×2 shifted for structures and 3×3 shifted for energies, which are extrapolated from a Gaussian smearing of 0.2 eV. Each energy had a search for lower electronic states. rev-vdW-DF2's also tested for a magnet, and the other methods have spin only where it found one. Wavenumbers are with the slab held still, so by the reduced mass the stretch of a bond to one of its atoms is too low, by up to about half where that atom is much the lighter. Reactants and products are each at their lowest found, and apart, from runs that aren't among those timed here. Atoms count as bonded within 1.22 times the sum of their covalent radii plus 0.1 Å, and hollows of different stacking aren't told apart.", "search": "The learned potential PET-MAD began 18 scans and 40 guesses with the bonds half made, and refined the lowest, which it also tried at 24 other places. Another learned potential climbed from 32 copies of the lowest tops. DFT tried 1 of the lowest paths, and a lower one may exist. Moves between sites and conformers are taken to be faster than the step. One calculator jumped between all these structures, which is the likely cause of any warning on its trajectory's energy.", "known_errors": ["Against 15 barriers of small molecules on Ru, Rh, Ir and NiAl, derived from measurements (three are those of functionals that match molecular beams, one of them RPBE), the mean absolute error was 0.41 eV (46% of the mean size) in rev-vdW-DF2, 0.50 (55%) in r²SCAN+rVV10, 0.35 (39%) in optB88-vdW and 0.16 (18%) in RPBE. On average rev-vdW-DF2 put the 7 from the gas 0.56 eV (77%) too low, the 5 splittings on the surface 0.29 eV (31%) too low and the 3 recombinations 0.28 eV (22%) too high. In rev-vdW-DF2, 29 differences between them of over 0.2 eV (0.87 on average) were 58% off, and 86% had the right sign. So rev-vdW-DF2 missed our pass mark (0.2 eV and 25%, with differences under 50% off and 85% right in sign). RPBE met it. Trends between faces are barely tested. No measured case had a halogen, a precursor or a large ligand, or was on Mo or a silicide.", "A random 162 steps were searched again on PET-MAD alone, about three times as hard and from another seed. In rev-vdW-DF2 its top was over 0.1 eV lower (about 14% of a typical barrier) in 24, and that much higher in 11. Only 10 of the lower ones were converged saddles that lead to the products, and those were at most 0.5 eV lower.", "As a test of the program alone, VASP made r²SCAN+rVV10 single points on the same structures for 1099 steps of smaller fragments without spin. Its barriers differed from our DFT code's by a mean 0.004 eV (0.6% of their mean size), and by at most 0.03."], "outcome": "The top is a saddle that was converged on DFT's forces, with a negative curvature along its mode. DFT relaxations from its two sides gave the structures before and after it. Those could stop at 0.05 eV/Å, so either may be a shelf and no true minimum. The saddle's mode hardly changes the reacting O–Si distance, so it's mainly another motion, such as a turn, a slide or an approach to the slab.", "top_above_the_reactants_eV": {"rev-vdW-DF2": 0.22, "r²SCAN+rVV10": 0.22, "optB88-vdW": 0.28, "RPBE": 0.26, "range": "0.06 eV, 24% of their mean size (0.06 eV without RPBE)"}, "reaction_energy_eV": {"rev-vdW-DF2": 0.02, "r²SCAN+rVV10": 0.0, "optB88-vdW": 0.06, "RPBE": -0.12, "range": "0.18 eV, of values near zero (0.06 eV without RPBE)", "signs": "differ, but only by RPBE's"}, "rates": {"about": "By transition-state theory, at kT/h over the highest in free energy of the top and the two sides, with no tunnelling, diffusion or count of equivalent paths. Where two fragments meet, a constant is per site, and is to be multiplied by both coverages. The adsorbate's atoms vibrate harmonically on a rigid slab, with imaginary modes and those under 50 cm⁻¹ raised to that, which understates the entropy of what is loosely bound.", "°C": [200, 300, 400], "forward": {"rev-vdW-DF2_zero_point_change_to_the_top_eV": -0.08, "rev-vdW-DF2_prefactor_over_the_top_at_300_°C_per_s": "4.3e+12", "log10_rate_constant_per_s": {"rev-vdW-DF2": [11.1, 11.4, 11.6], "r²SCAN+rVV10": [11.0, 11.3, 11.6], "optB88-vdW": [10.5, 10.9, 11.2], "RPBE": [10.7, 11.0, 11.3], "range": [0.6, 0.5, 0.4], "range_without_RPBE": [0.6, 0.5, 0.4]}}, "backward": {"rev-vdW-DF2_zero_point_change_to_the_top_eV": -0.02, "rev-vdW-DF2_prefactor_over_the_top_at_300_°C_per_s": "1.1e+12", "log10_rate_constant_per_s": {"rev-vdW-DF2": [10.1, 10.4, 10.7], "r²SCAN+rVV10": [9.9, 10.3, 10.5], "optB88-vdW": [10.0, 10.3, 10.6], "RPBE": [8.2, 8.9, 9.3], "range": [1.9, 1.5, 1.4], "range_without_RPBE": [0.2, 0.1, 0.2]}}}, "in_rev-vdW-DF2": {"apart": {"SiH2OC(CH3)(CHC(CH3)(O))*": "C to 1 Ir (×2); O to 1 Ir (×2); C to 2 Ir; Si to 2 Ir", "acac*": "C to 1 Ir (×2); O to 1 Ir (×2); C to 2 Ir", "SiH2*": "Si to 2 Ir"}, "along_the_path": {"before": {"eV_against_the_top_on_the_structures_mesh": -0.23, "parting_O14–Si15_Å": 1.78, "bonded": "C to 1 Ir (×2); O to 1 Ir (×2); C to 2 Ir; Si to 2 Ir"}, "top": {"eV_against_the_top_on_the_structures_mesh": 0.0, "parting_O14–Si15_Å": 1.82, "bonded": "C to 1 Ir (×2); O to 1 Ir (×2); C to 2 Ir; Si to 2 Ir"}, "after": {"eV_against_the_top_on_the_structures_mesh": -1.58, "parting_O14–Si15_Å": 2.76, "bonded": "C to 1 Ir (×2); O to 1 Ir (×2); C to 2 Ir; Si to 4 Ir; H to 2 Ir"}}, "at_the_top": {"bonds_to_the_slab_Å": {"C5–Ir(s)": [2.17], "O6–Ir(s)": [2.0], "C7–Ir(s)": [2.33, 2.49], "C9–Ir(s)": [2.14], "O14–Ir(s)": [2.2], "Si15–Ir(s)": [2.35, 2.63]}, "own_bonds_Å": {"C1–C5": 1.52, "C5–O6": 1.36, "C5–C7": 1.48, "C7–C9": 1.47, "C9–C10": 1.51, "C9–O14": 1.42, "O14–Si15": 1.82, "Si15–H16": 1.5, "Si15–H17": 1.56}, "bader_charge_e": -0.02, "bader_charges_e": {"C1": 0.03, "C5": 0.52, "O6": -0.95, "C7": -0.12, "C9": 0.39, "C10": 0.03, "O14": -1.19, "Si15": 2.26}, "work_function_eV": {"clean": 5.81, "with_it": 4.87}, "d_band_centre_of_the_bonded_atoms_when_clean_eV": -2.02, "largest_move_of_a_slab_atom_Å": 0.14, "wavenumbers_cm-1": "278i 91 130 134 174 197 209 240 248 266 272 296 320 351 360 416 451 487 533 586 607 644 714 794 817 838 889 923 979 995 1010 1051 1127 1166 1214 1339 1349 1352 1409 1412 1418 1418 1652 2094 2909 2915 2967 2982 3029 3031 3066", "structure_Å": "C1 0.00 0.00 3.06; H2 -0.23 0.39 4.06; H3 -0.02 -1.10 3.07; H4 1.01 0.33 2.78; C5 -1.01 0.57 2.07; O6 -0.94 1.92 1.98; C7 -2.34 -0.09 2.05; H8 -2.31 -1.10 2.48; C9 -3.67 0.52 2.11; C10 -4.67 -0.08 3.07; H11 -4.49 0.30 4.09; H12 -5.70 0.18 2.77; H13 -4.59 -1.18 3.06; O14 -3.70 1.94 2.12; Si15 -5.15 3.03 2.00; H16 -5.81 2.88 3.34; H17 -4.35 4.37 2.06; Ir(s) -0.83 -0.28 0.08; Ir(s) -0.83 2.48 0.06; Ir(s) -3.64 -0.28 0.13; Ir(s) -3.56 2.48 -0.01; Ir(s) -6.31 2.47 0.04"}}, "notes": ["Past the top further bonds part, to give acac* + SiH* + H*, so the path doesn't end at the equation's products, and any backward rate follows only from detailed balance."], "run_times": ["a search for a fragment's poses with the learned potential PET-MAD (97 atoms): 1,188 s on 16 vCPUs (Intel Xeon).", "a search for a step's saddles with the learned potential PET-MAD (97 atoms): 2,447 s on 16 vCPUs (AMD EPYC).", "rev-vdW-DF2 search for a saddle and its ends in our DFT code, with the learned potential PET-MAD choosing the steps (97 atoms): 1,699 s on 16 vCPUs (Intel Xeon).", "rev-vdW-DF2 relaxation of a slab in our DFT code (80 atoms): 58 s on 16 vCPUs (Intel Xeon).", "rev-vdW-DF2 single point on a slab in our DFT code, with a search for lower electronic states, 3 runs (80 to 97 atoms): 29 to 641 s each on 16 vCPUs (AMD EPYC).", "r²SCAN+rVV10 single point on a slab in our DFT code, with a search for lower electronic states, 2 runs (80 to 97 atoms): 193 to 462 s each on 16 vCPUs (AMD EPYC, Intel Xeon).", "optB88-vdW single point on a slab in our DFT code, with a search for lower electronic states, 2 runs (80 to 97 atoms): 49 to 119 s each on 16 vCPUs (AMD EPYC).", "RPBE single point on a slab in our DFT code, with a search for lower electronic states, 2 runs (80 to 97 atoms): 56 to 105 s each on 16 vCPUs (AMD EPYC, Intel Xeon).", "searches for saddles and their ends with a learned potential, and not DFT (97 atoms): 14 s on one shared H100.", "rev-vdW-DF2 force constants of an adsorbate by finite differences in our DFT code, 3 runs (97 atoms): 646 to 1,827 s each on 16 vCPUs (AMD EPYC, Intel Xeon)."]}